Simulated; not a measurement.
{"defect": "a dangling bond on Si, backed by three N", "place": "5.0 Å into the amorphous Si₃N₄ from interface 2, GaN(1-100) under Si₃N₄", "stack": "Si₃N₄ on GaN(1-100)", "series": ["the dangling bonds of one stack, in a stack of Si₃N₄ on GaN(1-100)"], "model": "The clean cell has 298 atoms and is 12.7 × 10.4 Å in the plane. It repeats 13 Å of GaN and 11 Å of amorphous Si₃N₄, with no vacuum. In the plane the GaN has r²SCAN's lattice constant (a = 3.184 Å). The film is one small, fully bonded network of about 2.8 g/cm³, which stands in for the glass. 10% of its atoms are H, which its band edges and permittivity leave out. Each face has seven Ga–N and seven N–Si bonds to the film. In r²SCAN the highest filled level, which lies mostly on N in the film, is 0.8 eV over the channel's valence edge. One H bridges Ga and Si. The cell is one of 48 networks that were annealed by switching bonds under a model of springs, with 18 H atoms on chosen sorts of site. The learned potential PET-MAD relaxed the lowest, and r²SCAN chose among eight for a low energy, a clean gap, a small field in the channel and a usual density. The cell was aged until 47 anneals and pushes with PET-MAD proposed nothing that r²SCAN put 0.01 eV lower. r²SCAN then relaxed its atoms and its period. A real interface has many local structures, and this is only one.", "method": "Plane-wave PAW DFT in our DFT code, with waves that fade out about a cutoff of 510 eV and end at 561, the one k-point (¼, ¼, ¼) and 0.01 eV of Gaussian smearing. The meta-GGA r²SCAN and the screened hybrid HSE06 each relaxed all the atoms, at a fixed lattice. The learned potential PET-MAD, which knows no charge, relaxed 12 starts near this site and proposed 6 forms. Rough neutral single points, and then the relaxed states' orbitals, suggested which charges could be stable with the Fermi level between about 0.7 and 4.8 eV on HSE06's scale below. No charge past ±4 was tried, nor past ±2 in a cell that differs from the clean one only by an O atom or an added H. r²SCAN relaxed the likeliest forms, and some that were built by rule, with the charge +1, 0 or −1. HSE06 relaxed the lowest of them and further starts, with the charge +1, 0 or −1. Each charge's lowest state was then solved again, in every functional, with a free spin and a search for lower electronic states. A charge counts only if it stays at the defect. Its periodic images are removed by this study's own solution of Komsa and Pasquarello's model, with a Gaussian charge and a fitted dipole between layers of calculated permittivity, lined up at the far atoms. As a check, HSE06 relaxed each state again in a cell of twice the area, without that search. A layer's band edges are calculated apart, in the same functional on a k-mesh, and lined up by the potential at its inner atoms. They are the bulk material's, and lack a thin layer's confinement, though a monolayer's are those of the lone sheet. A crystal's have r²SCAN's shift from spin–orbit coupling, which nothing else has, and a glass's lie in the tails of its bands. No energy has vibrations or temperature.", "known_errors": "Against 10 measured levels of dangling bonds at Si and SiC under SiO₂, HSE06 was 0.58 eV off on average (28% of the gap). That failed our check, as it did no better between like cases than predicting no change. On Si its +1/0 levels were on average 0.31 eV too low (28%), and its 0/−1 levels 0.13 eV too high (12%). On SiC those of a C adatom over a second-layer C, which may not be the measured centre, were 2.01 eV too high (62%). On the hollow site, which was tried afterwards, its +1/0 level was 0.43 eV too low (13%), and its 0/−1 level 0.92 eV too high (28%). Against 46 measured levels of main-group defects in bulk crystals, placed in the middle of such stacks' channels, HSE06 gave a value for 43, and was 0.13 eV off on average (7% of the gap). That missed our marks, but beat predicting no change between like cases. Against 24 measured levels of transition metals placed likewise, HSE06 was 0.18 eV off on average (13% of the gap). That passed our check. Against 9 measured levels in insulators, which are less surely assigned, HSE06 gave a value for 7, and was 0.54 eV off on average (8% of the insulator's calculated gap), mostly too low. That missed our marks, but beat predicting no change between like cases. Against 36 measured valence offsets at insulators, HSE06 was 0.73 eV off on average (36% of their size), mostly too low. That missed our marks, but beat predicting no change between like cases. HSE06's isotropic hyperfine couplings were a median of 22% from 9 measured ones. That missed our marks, but beat predicting no change between like cases. At the nitride's K centre (a dangling bond on Si with three N behind it), HSE06 had the neutral's spin on that Si, as measured, at 6 of 6 sites, and the measured negative U at 2 of 6 sites (with no value at 1). The mean of its two levels was 1.22 eV too low (27% of the gap). This is no independent check. A 4×4 k-mesh moved r²SCAN's formation energies of seven defects by up to 0.03 eV (about 1%) in a stack on Si that is 12 Å wide, and a Si vacancy's by 0.18 eV (about 5%) in one of 11 Å. The search for forms had one round unless the method says two, and it can miss a lower one, above all in a glass. After one round, a harder search put some charge over 0.1 eV lower in r²SCAN in 18 of 70 random defects, by 0.55 eV on average (19% of those formation energies) and up to 1.3. After two, a third round did so in 8 of 50 others, by 0.47 eV on average (23% of those formation energies) and up to 1.0. A state with fewer than two unpaired electrons had our DFT code's light search for lower electronic states, and its standard one lowered none of 180 such states. In 139 defects, VASP's r²SCAN levels on the same structures differed by 0.02 eV on average (0.8% of the first layer's HSE06 gap).", "notes": ["It was made by taking an H atom off, so its formation energy counts from the passivated site.", "The defect may have further levels in its own layer's wider gap, since a charge whose orbital lies in the bands of GaN can't be kept on it here.", "In HSE06 the valence band of amorphous Si₃N₄ reaches into the gap of GaN, to 0.92 eV, so a level or a Fermi level under that lies in that band.", "At a level outside the gap of GaN, one of the two charges would in time give its carrier to those bands. It stays at the defect here, since this thin cell's gap is wider or its own atoms hold it."], "conventions": "Edges, levels and orbitals count from each functional's own valence edge of GaN, where that layer comes nearest to the defect. A formation energy has the Fermi level there, and exchanges atoms with H₂ molecules. Atoms keep their numbers in the clean stack. The near atoms' places count from the defect's centre, with z across the layers. Each is at its periodic image nearest that, so a bond may cross the cell's edge. An IAO charge is an atom's charge in our DFT code's intrinsic atomic orbitals. A distortion includes any shift of whole layers against each other, which so small a cell can exaggerate.", "the_site_in_the_clean_stack_in_HSE06": {"atoms": [{"atom": "H168", "bonds_angstrom": ["Si 1.461"], "iao_charge": -0.17}, {"atom": "Si167", "bonds_angstrom": ["H 1.461", "N 1.736", "N 1.778", "N 1.792"], "bond_angles_degrees": [103.7, 105.4, 108.2, 110.0, 113.1, 115.6], "iao_charge": 1.25}]}, "band_edges_eV": {"HSE06": {"GaN": {"valence": 0.0, "conduction": 3.21}, "amorphous Si₃N₄": {"valence": 0.92, "conduction": 5.37}}, "HISS": {"GaN": {"valence": 0.0, "conduction": 4.06}, "amorphous Si₃N₄": {"valence": 0.87, "conduction": 6.14}}, "TASK": {"GaN": {"valence": 0.0, "conduction": 3.11}, "amorphous Si₃N₄": {"valence": 1.0, "conduction": 5.51}}, "r²SCAN": {"GaN": {"valence": 0.0, "conduction": 2.36}, "amorphous Si₃N₄": {"valence": 0.98, "conduction": 4.53}}, "G₀W₀ from HSE06, in the bulk crystal, on HSE06's scale, with no like correction to the defect's levels": {"known_error": "G₀W₀'s edges aren't shown to be better than the hybrids'. It has no vertex terms or vibrations, its gap of Si is 1.41 eV, or 26% over the 1.12 measured at room temperature, and a start from r²SCAN made seven crystals' gaps 6 to 15% narrower.", "GaN": {"valence": -0.8, "conduction": 3.11}}}, "lowest held charges as the Fermi level rises through the gap of GaN": {"HSE06": ["+1"], "HISS": ["+1", "−1"], "TASK": ["+1"], "r²SCAN": ["+1"]}, "charge_transition_levels": [{"charges": "+1/0", "eV": {"HSE06": 3.59, "HISS": 3.88, "TASK": 3.21, "r²SCAN": 2.88}, "against GaN": {"over the conduction edge": ["HSE06", "TASK", "r²SCAN"], "in the gap": ["HISS"]}, "in_HSE06": {"both_charges_can_be_the_lowest": false, "mass_weighted_distortion_angstrom_root_u": 7.3, "note": "The two charges differ in their bonds, so the distortion and any relaxation energy include that rebonding, which may have a barrier.", "from the edges of GaN, eV": {"over_valence": 3.59, "under_conduction": -0.38}, "from the edges of amorphous Si₃N₄, eV": {"over_valence": 2.67, "under_conduction": 1.77}, "at the fixed atoms of charge 0": {"vertical_level_eV": 1.98, "relaxation_energy_eV": 1.61}, "eV in a cell of twice the area": 3.68}}, {"charges": "+1/−1", "eV": {"HSE06": 3.5, "HISS": 3.85, "TASK": 3.37, "r²SCAN": 2.93}, "against GaN": {"over the conduction edge": ["HSE06", "TASK", "r²SCAN"], "in the gap": ["HISS"]}, "in_HSE06": {"both_charges_can_be_the_lowest": true, "mass_weighted_distortion_angstrom_root_u": 10.1, "note": "The two charges differ in their bonds, so the distortion and any relaxation energy include that rebonding, which may have a barrier.", "from the edges of GaN, eV": {"over_valence": 3.5, "under_conduction": -0.29}, "from the edges of amorphous Si₃N₄, eV": {"over_valence": 2.58, "under_conduction": 1.86}, "eV in a cell of twice the area": 3.58}}, {"charges": "0/−1", "eV": {"HSE06": 3.41, "HISS": 3.82, "TASK": 3.53, "r²SCAN": 2.98}, "against GaN": {"over the conduction edge": ["HSE06", "TASK", "r²SCAN"], "in the gap": ["HISS"]}, "in_HSE06": {"both_charges_can_be_the_lowest": false, "mass_weighted_distortion_angstrom_root_u": 9.6, "note": "The two charges differ in their bonds, so the distortion and any relaxation energy include that rebonding, which may have a barrier.", "from the edges of GaN, eV": {"over_valence": 3.41, "under_conduction": -0.2}, "from the edges of amorphous Si₃N₄, eV": {"over_valence": 2.49, "under_conduction": 1.96}, "at the fixed atoms of charge −1": {"vertical_level_eV": 1.77, "relaxation_energy_eV": 1.65}, "eV in a cell of twice the area": 3.48}}], "U = E(q+1) + E(q−1) − 2E(q), in eV, by q": {"0": {"HSE06": -0.18, "HISS": -0.05, "TASK": 0.32, "r²SCAN": 0.1}}, "charge_states": [{"charge": "+1", "formation_energy_eV": {"HSE06": -2.1, "HISS": -2.26, "r²SCAN": -1.45}, "in_HSE06": {"net_spin_moment_mu_B": 0, "atoms": [{"atom": "Si167", "bonds_angstrom": {"N242": 1.701, "N291": 1.71, "N250": 1.806, "N177": 1.933}, "bond_angles_degrees": [90.1, 97.8, 113.6, 114.7, 118.0, 118.8], "iao_charge": 1.48, "iao_charge_in_the_clean_stack": 1.25}], "new_bonds_angstrom": {"Si167–N177": 1.93, "Si204–N250": 2.16}, "largest_move_of_a_host_atom_angstrom": {"within 5 Å": 1.15, "beyond": 0.16}, "included_correction_for_periodic_images_eV": 0.14, "near_atoms_angstrom": {"Si167": [0.73, 0.69, 0.17], "N242": [-0.49, 0.91, 1.34], "N250": [1.61, -0.89, 0.28], "N291": [0.4, 1.18, -1.43], "Si193": [0.75, 0.11, -2.76], "N254": [0.02, -1.56, 2.41], "Si231": [-1.91, 1.92, 1.06], "N177": [2.28, 1.85, 0.22], "Si207": [1.96, -1.89, -1.21], "N293": [0.8, -1.62, -2.42], "Si224": [1.48, -2.04, 1.69], "Si239": [-1.58, -1.88, 1.97], "Si217": [-0.68, 0.46, 3.06], "N274": [-1.77, -2.61, 0.39], "N247": [-1.35, 2.89, -0.22], "Si194": [-0.06, 2.92, -1.41], "H178": [2.42, 2.01, 1.22]}}, "change of HSE06's formation energy in a cell of twice the area, eV": -0.09, "higher_forms_without_the_electronic_search": {"r²SCAN": [{"eV_higher": 0.09, "net_spin_moment_mu_B": 0}]}}, {"charge": "0", "formation_energy_eV": {"HSE06": 1.49, "HISS": 1.61, "r²SCAN": 1.43}, "in_HSE06": {"net_spin_moment_mu_B": 1, "atoms": [{"atom": "Si167", "bonds_angstrom": {"N242": 1.745, "N291": 1.791, "N250": 1.806}, "bond_angles_degrees": [108.8, 111.3, 115.8], "iao_charge": 1.04, "iao_charge_in_the_clean_stack": 1.25}], "largest_move_of_a_host_atom_angstrom": {"within 5 Å": 0.05, "beyond": 0.03}, "hirshfeld_spins": {"Si167": 0.52, "N242": 0.09}, "hyperfine_couplings_MHz": [{"atom": "Si167", "isotope": "Si-29", "isotropic": -914.5, "principal_values": [-1025.9, -859.1, -858.5]}, {"atom": "N291", "isotope": "N-14", "isotropic": 30.3, "principal_values": [26.5, 26.7, 37.6]}, {"atom": "N242", "isotope": "N-14", "isotropic": 20.1, "principal_values": [14.8, 15.1, 30.6]}, {"atom": "N250", "isotope": "N-14", "isotropic": 23.1, "principal_values": [19.2, 19.5, 30.6]}], "localised_orbitals": [{"eV": 2.43, "spin": "up", "filling": 1.0, "share_on_the_near_atoms": 0.86, "largest_shares": {"Si167": 0.44, "N242": 0.11, "N291": 0.09, "N250": 0.09}}, {"eV": 4.97, "spin": "down", "filling": 0.0, "share_on_the_near_atoms": 0.44, "largest_shares": {"Si167": 0.22, "N242": 0.05, "N250": 0.04, "N291": 0.04}}], "included_correction_for_periodic_images_eV": 0.0, "near_atoms_angstrom": {"Si167": [0.0, 0.0, 0.0], "N242": [-0.57, 0.87, 1.4], "N291": [0.42, 1.12, -1.33], "N250": [1.39, -1.12, 0.29], "H178": [1.92, 1.96, 0.69], "Si193": [0.79, 0.14, -2.72], "Si231": [-1.92, 1.96, 1.1], "Si207": [1.98, -1.88, -1.17], "N254": [-0.04, -1.75, 2.45], "N293": [0.86, -1.6, -2.43], "Si224": [1.39, -2.18, 1.69], "Si194": [0.02, 2.87, -1.32], "N247": [-1.31, 2.88, -0.18], "Si217": [-0.78, 0.49, 3.09], "Si239": [-1.64, -1.97, 2.03], "N177": [2.63, 2.03, -0.03], "N274": [-1.81, -2.76, 0.47]}}, "change of HSE06's formation energy in a cell of twice the area, eV": 0.0, "higher_forms_without_the_electronic_search": {"r²SCAN": [{"eV_higher": 0.23, "net_spin_moment_mu_B": 1, "new_bonds_angstrom": {"Si204–N250": 1.95}, "broken_bonds_angstrom": {"Si204–N290": 2.92}}]}}, {"charge": "−1", "formation_energy_eV": {"HSE06": 4.9, "HISS": 5.43, "r²SCAN": 4.41}, "in_HSE06": {"net_spin_moment_mu_B": 0, "atoms": [{"atom": "Si167", "bonds_angstrom": {"N242": 1.797, "N291": 1.803}, "bond_angles_degrees": [108.0], "iao_charge": 0.67, "iao_charge_in_the_clean_stack": 1.25}, {"atom": "N250", "bonds_angstrom": {"Si224": 1.79, "Si207": 1.812, "Si204": 1.822}, "bond_angles_degrees": [113.5, 118.3, 124.0], "iao_charge": -1.03, "iao_charge_in_the_clean_stack": -1.08}, {"atom": "Si204", "bonds_angstrom": {"N171": 1.677, "N177": 1.7, "N268": 1.741, "N250": 1.822}, "bond_angles_degrees": [96.2, 99.4, 102.2, 104.1, 121.1, 129.2], "iao_charge": 1.5, "iao_charge_in_the_clean_stack": 1.46}, {"atom": "N290", "bonds_angstrom": {"Si207": 1.635, "Si237": 1.652}, "bond_angles_degrees": [115.6], "iao_charge": -1.22, "iao_charge_in_the_clean_stack": -1.05}], "new_bonds_angstrom": {"Si204–N250": 1.82}, "broken_bonds_angstrom": {"Si167–N250": 2.69, "Si204–N290": 3.0}, "largest_move_of_a_host_atom_angstrom": {"within 5 Å": 0.84, "beyond": 1.16}, "localised_orbitals": [{"eV": 2.16, "spin": "both", "filling": 1.0, "share_on_the_near_atoms": 0.87, "largest_shares": {"Si167": 0.44, "N242": 0.12, "N291": 0.07}}, {"eV": 5.81, "spin": "both", "filling": 0.0, "share_on_the_near_atoms": 0.45, "largest_shares": {"Si167": 0.25}}], "included_correction_for_periodic_images_eV": 0.09, "near_atoms_angstrom": {"Si167": [-0.33, 0.07, -0.11], "N242": [-0.58, 1.08, 1.35], "N291": [0.34, 1.13, -1.41], "N250": [2.12, -1.02, 0.18], "H178": [1.54, 2.06, 0.79], "N254": [0.09, -1.47, 2.28], "Si193": [0.78, 0.07, -2.74], "Si224": [1.58, -1.99, 1.59], "Si231": [-1.96, 2.07, 1.09], "N293": [0.86, -1.67, -2.43], "Si239": [-1.53, -1.87, 1.92], "N177": [2.38, 2.04, 0.21], "Si217": [-0.72, 0.54, 3.01], "Si204": [3.11, 0.5, 0.31], "Si194": [-0.06, 2.86, -1.38], "Si207": [2.19, -1.97, -1.36], "N247": [-1.42, 2.92, -0.25], "N274": [-1.86, -2.78, 0.44], "N171": [3.44, 0.37, 1.94], "N290": [3.49, -1.29, -2.07], "N268": [4.65, 0.88, -0.41], "Si237": [3.32, -0.91, -3.67]}}, "change of HSE06's formation energy in a cell of twice the area, eV": 0.07}], "agreement_of_the_functionals": {"formation_energies_of_one_sign": "3 of 3"}, "run_times": ["r²SCAN relaxation in our DFT code, 8 runs (297 to 298 atoms): 88 to 679 s each on 16 vCPUs (AMD EPYC, Intel Xeon, Intel Xeon 6975P-C).", "search of the defect's forms with the learned potential PET-MAD (297 atoms): 260 s on 16 vCPUs (Intel Xeon).", "r²SCAN single point with a search for lower states in our DFT code, 4 runs (297 to 298 atoms): 146 to 1,011 s each on 16 vCPUs (AMD EPYC, Intel Xeon).", "r²SCAN rough single points on the proposed forms in our DFT code, 2 runs (297 atoms): 76 to 172 s each on 16 vCPUs (Intel Xeon).", "HSE06 relaxation in our DFT code (298 atoms): 22 s on one H200.", "HSE06 single point with a search for lower states in our DFT code (298 atoms): 43 s on one H200.", "HSE06 relaxation in our DFT code, 3 runs (297 atoms): 797 to 2,550 s each on 16 vCPUs (AMD EPYC, Intel Xeon).", "HSE06 relaxation in our DFT code (297 atoms): 852 s on 32 vCPUs (AMD EPYC).", "HSE06 single point with a search for lower states in our DFT code, 5 runs (297 atoms): 1,034 to 1,499 s each on 32 vCPUs (AMD EPYC, Intel Xeon).", "HISS single point with a search for lower states in our DFT code, 3 runs (297 atoms): 883 to 944 s each on 32 vCPUs (AMD EPYC).", "HISS single point with a search for lower states in our DFT code (298 atoms): 59 s on one H200.", "TASK single point with a search for lower states in our DFT code, 4 runs (297 to 298 atoms): 153 to 417 s each on 16 vCPUs (AMD EPYC, Intel Xeon).", "HSE06 relaxation in our DFT code (596 atoms): 509 s on 60 vCPUs (AMD EPYC).", "HSE06 relaxation in our DFT code, 3 runs (595 atoms): 53 to 88 s each on one H100."]}